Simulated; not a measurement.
{"formula": "LaAu", "space_group": "Pnma", "property": "relaxed structure and ground state", "method": {"name": "LDA", "program": "dft", "in_general": "The crystal is relaxed with density functional theory in a plane-wave PAW code, using LDA, the local density approximation, with spin. DFT starts from a learned potential's guess (PET-MAD or PET-OMat) where that lies near the starting structure, and from the starting structure too where the guess goes far. A few collinear magnetic orders are tried wherever a moment survives, and the relaxation keeps the starting symmetry unless such an order lowers it. All this is at 0 K, for perfectly ordered crystals, without zero-point energy, spin–orbit coupling, a Hubbard U or long-range dispersion forces.", "caveats": ["Its PAW files were made for PBE, and in tests two programs' LDA formation energies typically differed by 0.01 eV per atom, and by 0.02 in oxides."]}, "values": {"volume_Å3_per_atom": 25.75, "density_g_per_cm3": 10.83, "formation_energy_eV_per_atom": -0.796, "band_gap_eV": 0.0, "magnetic_order": "none"}, "structure": {"cell": {"a": 7.437, "b": 4.74, "c": 5.843}, "sites": [["La", "4c", 0.1847, 0.25, 0.1417], ["Au", "4c", 0.0405, 0.25, 0.6471]], "relaxed_in": "LDA", "starting_structure": "a calculated one from the Materials Project", "before_relaxation": {"space_group": "Pnma", "cell": {"a": 7.651, "b": 4.894, "c": 5.885}, "sites": [["La", "4c", 0.1878, 0.25, 0.147], ["Au", "4c", 0.0399, 0.25, 0.6513]]}}, "notes_on_the_results": {"notes": ["Relaxed LaAu: space group Pnma, 8 atoms in the primitive cell, 25.75 Å³ per atom, 10.83 g/cm³", "Neighbours: La has 7 Au at 3.08 to 3.15 Å and 8 La (4 at 3.89, 2 at 3.93 and 2 at 3.99 Å). Au has 2 Au at 2.99 Å and 7 La at 3.08 to 3.15 Å.", "Formation energy: −0.796 eV per atom, from double hcp La (space group P6_3/mmc) and fcc Au (space group Fm-3m).", "Magnetism: no moments. No lower state came from starting with parallel or opposed spins.", "Band gap (LDA): none, so it is a metal. The density of states at the Fermi level, averaged over about 0.1 eV, is 0.75 per eV per atom."]}, "run_times": {"this_calculation": ["LDA single point, 10 runs (8 atoms): from 7 s (210 k-points, light settings) to 40 s (160 k-points, spin-polarised, light settings) on 4 vCPUs, summing to 3.9 min.", "LDA single point, 2 runs (16 atoms, 105 k-points, spin-polarised, light settings): 14 to 17 s each on 16 vCPUs.", "LDA relaxation (8 atoms, 180 k-points, 7 steps): 31 s on 4 vCPUs (Intel Xeon).", "LDA single point with band energies (8 atoms, 240 k-points, bands at 180 k-points): 33 s on 4 vCPUs (Intel Xeon).", "Together these used 28 vCPU-minutes."]}}